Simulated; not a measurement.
{"formula": "KH3PO3F", "space_group": "P2_1/c", "property": "infrared spectrum", "method": {"name": "r²SCAN, from the harmonic vibrations at Γ and the Born charges", "program": "dft", "known_error": "In our tests of r²SCAN on 200 measured infrared and Raman lines of 41 crystals, half of the frequencies were within 1.6% and nine in ten within 7%, soft ones worst, but no intensity was compared with a measurement."}, "notes": ["By symmetry, the optical modes are 27Ag + 27Bg, seen in Raman spectra alone; and 26Au + 25Bu, seen in infrared spectra alone.", "Only a few kinds of bond are examined in naming a mode's motion, so it may also stretch others.", "The lines are at their harmonic, transverse frequencies. Stability away from Γ wasn't calculated. Intensities are areas, averaged over directions and for a mole of the formula as it's written. A relative one has the largest as 100, and is null where symmetry forbids the line. Brackets give the direction of the field that is absorbed. Only the main shares of the kinetic energy are given.", "The remaining notes are on the crystal's structure and ground state.", "The gap in r²SCAN is typically 20 to 30% too narrow, by our tests."], "caution": "Some of these results are doubtful; see the notes after them.", "values": {"infrared_active_lines": 51, "strongest_line_cm-1": 2816, "its_intensity_km_per_mol": 2921, "total_intensity_km_per_mol": 10438, "highest_polar_longitudinal_frequency_cm-1": 2927, "lines": [{"frequency_cm-1": 45, "symmetry": "Ag", "relative_intensity": null, "raman_active": true, "kinetic_energy": "F 43%, K 25%, O 19%"}, {"frequency_cm-1": 56, "symmetry": "Au (∥ b)", "relative_intensity": 0, "raman_active": false, "kinetic_energy": "O 48%, P 34%", "motion": "shifts H₂PO₃ groups"}, {"frequency_cm-1": 65, "symmetry": "Au (∥ b)", "relative_intensity": 0, "raman_active": false, "kinetic_energy": "O 34%, F 27%, P 20%"}, {"frequency_cm-1": 65, "symmetry": "Bg", "relative_intensity": null, "raman_active": true, "kinetic_energy": "O 35%, K 24%, P 22%"}, {"frequency_cm-1": 69, "symmetry": "Ag", "relative_intensity": null, "raman_active": true, "kinetic_energy": "K 33%, F 28%, O 25%"}, {"frequency_cm-1": 77, "symmetry": "Ag", "relative_intensity": null, "raman_active": true, "kinetic_energy": "K 34%, O 32%, F 17%"}, {"frequency_cm-1": 78, "symmetry": "Bu (⊥ b)", "relative_intensity": 0, "raman_active": false, "kinetic_energy": "F 62%, O 18%", "motion": "shifts HF groups"}, {"frequency_cm-1": 80, "symmetry": "Bg", "relative_intensity": null, "raman_active": true, "kinetic_energy": "F 44%, K 30%, O 18%"}, {"frequency_cm-1": 86, "symmetry": "Ag", "relative_intensity": null, "raman_active": true, "kinetic_energy": "F 45%, K 21%, O 18%"}, {"frequency_cm-1": 87, "symmetry": "Bg", "relative_intensity": null, "raman_active": true, "kinetic_energy": "O 54%, K 27%"}, {"frequency_cm-1": 89, "symmetry": "Au (∥ b)", "relative_intensity": 0, "raman_active": false, "kinetic_energy": "F 48%, O 32%"}, {"frequency_cm-1": 90, "symmetry": "Bu (⊥ b)", "relative_intensity": 0, "raman_active": false, "kinetic_energy": "K 42%, O 23%, F 22%"}, {"frequency_cm-1": 90, "symmetry": "Bg", "relative_intensity": null, "raman_active": true, "kinetic_energy": "F 47%, O 30%"}, {"frequency_cm-1": 95, "symmetry": "Au (∥ b)", "relative_intensity": 0, "raman_active": false, "kinetic_energy": "F 40%, O 25%, K 23%"}, {"frequency_cm-1": 96, "symmetry": "Bu (⊥ b)", "relative_intensity": 0, "raman_active": false, "kinetic_energy": "O 41%, K 27%, P 20%"}, {"frequency_cm-1": 97, "symmetry": "Ag", "relative_intensity": null, "raman_active": true, "kinetic_energy": "O 76%, K 16%", "motion": "turns H₂PO₃ groups"}, {"frequency_cm-1": 104, "symmetry": "Bu (⊥ b)", "relative_intensity": 0, "raman_active": false, "kinetic_energy": "O 60%, K 19%"}, {"frequency_cm-1": 111, "symmetry": "Bg", "relative_intensity": null, "raman_active": true, "kinetic_energy": "O 47%, K 22%, F 20%"}, {"frequency_cm-1": 119, "symmetry": "Au (∥ b)", "relative_intensity": 0, "raman_active": false, "kinetic_energy": "K 70%, F 19%"}, {"frequency_cm-1": 123, "symmetry": "Bu (⊥ b)", "relative_intensity": 0, "raman_active": false, "kinetic_energy": "O 39%, K 28%, F 25%"}, {"frequency_cm-1": 124, "symmetry": "Ag", "relative_intensity": null, "raman_active": true, "kinetic_energy": "K 52%, O 33%"}, {"frequency_cm-1": 125, "symmetry": "Bg", "relative_intensity": null, "raman_active": true, "kinetic_energy": "K 34%, O 32%, F 21%"}, {"frequency_cm-1": 127, "symmetry": "Au (∥ b)", "relative_intensity": 0, "raman_active": false, "kinetic_energy": "O 72%", "motion": "turns H₂PO₃ groups"}, {"frequency_cm-1": 140, "symmetry": "Au (∥ b)", "relative_intensity": 0, "raman_active": false, "kinetic_energy": "K 60%, O 20%"}, {"frequency_cm-1": 145, "symmetry": "Ag", "relative_intensity": null, "raman_active": true, "kinetic_energy": "K 51%, F 21%, O 21%"}, {"frequency_cm-1": 145, "symmetry": "Bg", "relative_intensity": null, "raman_active": true, "kinetic_energy": "K 49%, O 32%"}, {"frequency_cm-1": 147, "symmetry": "Ag", "relative_intensity": null, "raman_active": true, "kinetic_energy": "O 64%", "motion": "turns H₂PO₃ groups"}, {"frequency_cm-1": 150, "symmetry": "Bu (⊥ b)", "relative_intensity": 1, "raman_active": false, "kinetic_energy": "K 51%, O 26%"}, {"frequency_cm-1": 153, "symmetry": "Bg", "relative_intensity": null, "raman_active": true, "kinetic_energy": "K 64%, F 18%"}, {"frequency_cm-1": 158, "symmetry": "Au (∥ b)", "relative_intensity": 0, "raman_active": false, "kinetic_energy": "K 53%, O 26%, F 16%"}, {"frequency_cm-1": 160, "symmetry": "Ag", "relative_intensity": null, "raman_active": true, "kinetic_energy": "F 46%, K 29%, O 19%"}, {"frequency_cm-1": 162, "symmetry": "Bu (⊥ b)", "relative_intensity": 2, "raman_active": false, "kinetic_energy": "F 50%, K 45%"}, {"frequency_cm-1": 169, "symmetry": "Bu (⊥ b)", "relative_intensity": 1, "raman_active": false, "kinetic_energy": "O 61%, K 26%", "motion": "turns H₂PO₃ groups"}, {"frequency_cm-1": 172, "symmetry": "Bg", "relative_intensity": null, "raman_active": true, "kinetic_energy": "O 75%", "motion": "turns H₂PO₃ groups"}, {"frequency_cm-1": 178, "symmetry": "Ag", "relative_intensity": null, "raman_active": true, "kinetic_energy": "O 61%, F 20%"}, {"frequency_cm-1": 186, "symmetry": "Bg", "relative_intensity": null, "raman_active": true, "kinetic_energy": "O 29%, F 26%, K 25%"}, {"frequency_cm-1": 186, "symmetry": "Au (∥ b)", "relative_intensity": 0, "raman_active": false, "kinetic_energy": "F 46%, O 42%"}, {"frequency_cm-1": 200, "symmetry": "Bg", "relative_intensity": null, "raman_active": true, "kinetic_energy": "O 52%, P 25%", "motion": "shifts H₂PO₃ groups"}, {"frequency_cm-1": 200, "symmetry": "Ag", "relative_intensity": null, "raman_active": true, "kinetic_energy": "O 51%, P 32%", "motion": "shifts H₂PO₃ groups"}, {"frequency_cm-1": 232, "symmetry": "Bu (⊥ b)", "relative_intensity": 1, "raman_active": false, "kinetic_energy": "O 77%, F 18%", "motion": "turns H₂PO₃ groups"}, {"frequency_cm-1": 235, "symmetry": "Au (∥ b)", "relative_intensity": 0, "raman_active": false, "kinetic_energy": "O 77%", "motion": "turns H₂PO₃ groups"}, {"frequency_cm-1": 356, "symmetry": "Ag", "relative_intensity": null, "raman_active": true, "kinetic_energy": "O 47%, F 34%"}, {"frequency_cm-1": 357, "symmetry": "Bg", "relative_intensity": null, "raman_active": true, "kinetic_energy": "O 49%, F 32%"}, {"frequency_cm-1": 402, "symmetry": "Bu (⊥ b)", "relative_intensity": 2, "raman_active": false, "kinetic_energy": "O 47%, F 34%"}, {"frequency_cm-1": 402, "symmetry": "Au (∥ b)", "relative_intensity": 0, "raman_active": false, "kinetic_energy": "O 49%, F 32%"}, {"frequency_cm-1": 449, "symmetry": "Bg", "relative_intensity": null, "raman_active": true, "kinetic_energy": "O 79%", "motion": "bends H₂PO₃ groups"}, {"frequency_cm-1": 449, "symmetry": "Ag", "relative_intensity": null, "raman_active": true, "kinetic_energy": "O 81%", "motion": "bends H₂PO₃ groups"}, {"frequency_cm-1": 454, "symmetry": "Bu (⊥ b)", "relative_intensity": 3, "raman_active": false, "kinetic_energy": "O 82%", "motion": "bends H₂PO₃ groups"}, {"frequency_cm-1": 455, "symmetry": "Au (∥ b)", "relative_intensity": 1, "raman_active": false, "kinetic_energy": "O 83%", "motion": "bends H₂PO₃ groups"}, {"frequency_cm-1": 490, "symmetry": "Bu (⊥ b)", "relative_intensity": 4, "raman_active": false, "kinetic_energy": "O 63%, P 20%", "motion": "bends H₂PO₃ groups"}, {"frequency_cm-1": 492, "symmetry": "Ag", "relative_intensity": null, "raman_active": true, "kinetic_energy": "O 63%, F 18%", "motion": "bends H₂PO₃ groups"}, {"frequency_cm-1": 501, "symmetry": "Bg", "relative_intensity": null, "raman_active": true, "kinetic_energy": "O 62%, P 18%, F 15%", "motion": "bends H₂PO₃ groups"}, {"frequency_cm-1": 503, "symmetry": "Au (∥ b)", "relative_intensity": 0, "raman_active": false, "kinetic_energy": "O 58%, P 25%", "motion": "bends H₂PO₃ groups"}, {"frequency_cm-1": 542, "symmetry": "Au (∥ b)", "relative_intensity": 5, "raman_active": false, "kinetic_energy": "O 66%, P 26%", "motion": "bends H₂PO₃ groups"}, {"frequency_cm-1": 542, "symmetry": "Ag", "relative_intensity": null, "raman_active": true, "kinetic_energy": "O 61%, P 34%", "motion": "bends H₂PO₃ groups"}, {"frequency_cm-1": 549, "symmetry": "Bg", "relative_intensity": null, "raman_active": true, "kinetic_energy": "O 65%, P 27%", "motion": "bends H₂PO₃ groups"}, {"frequency_cm-1": 565, "symmetry": "Bu (⊥ b)", "relative_intensity": 2, "raman_active": false, "kinetic_energy": "O 65%, P 28%", "motion": "bends H₂PO₃ groups"}, {"frequency_cm-1": 859, "symmetry": "Bg", "relative_intensity": null, "raman_active": true, "kinetic_energy": "H 95%", "motion": "bends H₂PO₃ groups"}, {"frequency_cm-1": 859, "symmetry": "Ag", "relative_intensity": null, "raman_active": true, "kinetic_energy": "H 95%", "motion": "bends H₂PO₃ groups"}, {"frequency_cm-1": 882, "symmetry": "Bu (⊥ b)", "relative_intensity": 3, "raman_active": false, "kinetic_energy": "H 92%", "motion": "bends H₂PO₃ groups"}, {"frequency_cm-1": 892, "symmetry": "Au (∥ b)", "relative_intensity": 2, "raman_active": false, "kinetic_energy": "H 96%", "motion": "bends H₂PO₃ groups"}, {"frequency_cm-1": 924, "symmetry": "Bu (⊥ b)", "relative_intensity": 7, "raman_active": false, "kinetic_energy": "O 73%, P 24%", "motion": "stretches P–O"}, {"frequency_cm-1": 924, "symmetry": "Au (∥ b)", "relative_intensity": 2, "raman_active": false, "kinetic_energy": "O 75%, P 21%", "motion": "stretches P–O"}, {"frequency_cm-1": 932, "symmetry": "Ag", "relative_intensity": null, "raman_active": true, "kinetic_energy": "O 72%, P 24%", "motion": "stretches P–O"}, {"frequency_cm-1": 933, "symmetry": "Bg", "relative_intensity": null, "raman_active": true, "kinetic_energy": "O 73%, P 22%", "motion": "stretches P–O"}, {"frequency_cm-1": 1001, "symmetry": "Ag", "relative_intensity": null, "raman_active": true, "kinetic_energy": "H 79%", "motion": "bends H₂PO₃ groups"}, {"frequency_cm-1": 1003, "symmetry": "Bg", "relative_intensity": null, "raman_active": true, "kinetic_energy": "H 87%", "motion": "bends H₂PO₃ groups"}, {"frequency_cm-1": 1010, "symmetry": "Bu (⊥ b)", "relative_intensity": 1, "raman_active": false, "kinetic_energy": "H 91%", "motion": "bends H₂PO₃ groups"}, {"frequency_cm-1": 1011, "symmetry": "Au (∥ b)", "relative_intensity": 0, "raman_active": false, "kinetic_energy": "H 85%", "motion": "bends H₂PO₃ groups"}, {"frequency_cm-1": 1016, "symmetry": "Ag", "relative_intensity": null, "raman_active": true, "kinetic_energy": "H 43%, O 41%, P 16%"}, {"frequency_cm-1": 1023, "symmetry": "Au (∥ b)", "relative_intensity": 4, "raman_active": false, "kinetic_energy": "H 78%", "motion": "bends H₂PO₃ groups"}, {"frequency_cm-1": 1024, "symmetry": "Bg", "relative_intensity": null, "raman_active": true, "kinetic_energy": "H 63%, O 25%", "motion": "bends H₂PO₃ groups"}, {"frequency_cm-1": 1026, "symmetry": "Bu (⊥ b)", "relative_intensity": 3, "raman_active": false, "kinetic_energy": "H 90%", "motion": "bends H₂PO₃ groups"}, {"frequency_cm-1": 1033, "symmetry": "Ag", "relative_intensity": null, "raman_active": true, "kinetic_energy": "H 63%, O 30%", "motion": "bends H₂PO₃ groups"}, {"frequency_cm-1": 1038, "symmetry": "Bg", "relative_intensity": null, "raman_active": true, "kinetic_energy": "O 49%, H 36%", "motion": "stretches P–O symmetrically"}, {"frequency_cm-1": 1045, "symmetry": "Au (∥ b)", "relative_intensity": 11, "raman_active": false, "kinetic_energy": "O 53%, P 25%, H 22%", "motion": "stretches P–O"}, {"frequency_cm-1": 1066, "symmetry": "Bu (⊥ b)", "relative_intensity": 13, "raman_active": false, "kinetic_energy": "O 61%, P 29%", "motion": "stretches P–O symmetrically"}, {"frequency_cm-1": 1085, "symmetry": "Ag", "relative_intensity": null, "raman_active": true, "kinetic_energy": "H 97%", "motion": "turns HF groups"}, {"frequency_cm-1": 1086, "symmetry": "Bu (⊥ b)", "relative_intensity": 5, "raman_active": false, "kinetic_energy": "H 92%", "motion": "turns HF groups"}, {"frequency_cm-1": 1098, "symmetry": "Bg", "relative_intensity": null, "raman_active": true, "kinetic_energy": "H 82%", "motion": "turns HF groups"}, {"frequency_cm-1": 1101, "symmetry": "Au (∥ b)", "relative_intensity": 2, "raman_active": false, "kinetic_energy": "H 95%", "motion": "turns HF groups"}, {"frequency_cm-1": 1118, "symmetry": "Ag", "relative_intensity": null, "raman_active": true, "kinetic_energy": "O 56%, P 41%", "motion": "stretches P–O antisymmetrically"}, {"frequency_cm-1": 1128, "symmetry": "Au (∥ b)", "relative_intensity": 6, "raman_active": false, "kinetic_energy": "O 53%, P 39%", "motion": "stretches P–O antisymmetrically"}, {"frequency_cm-1": 1138, "symmetry": "Bg", "relative_intensity": null, "raman_active": true, "kinetic_energy": "O 42%, P 35%, H 22%", "motion": "stretches P–O antisymmetrically"}, {"frequency_cm-1": 1141, "symmetry": "Bu (⊥ b)", "relative_intensity": 8, "raman_active": false, "kinetic_energy": "O 44%, P 35%, H 20%", "motion": "stretches P–O antisymmetrically"}, {"frequency_cm-1": 1188, "symmetry": "Ag", "relative_intensity": null, "raman_active": true, "kinetic_energy": "H 96%", "motion": "turns HF groups"}, {"frequency_cm-1": 1193, "symmetry": "Bu (⊥ b)", "relative_intensity": 5, "raman_active": false, "kinetic_energy": "H 92%", "motion": "turns HF groups"}, {"frequency_cm-1": 1199, "symmetry": "Au (∥ b)", "relative_intensity": 3, "raman_active": false, "kinetic_energy": "H 96%", "motion": "turns HF groups"}, {"frequency_cm-1": 1213, "symmetry": "Bg", "relative_intensity": null, "raman_active": true, "kinetic_energy": "H 90%", "motion": "turns HF groups"}, {"frequency_cm-1": 1262, "symmetry": "Au (∥ b)", "relative_intensity": 2, "raman_active": false, "kinetic_energy": "H 89%", "motion": "bends H₂PO₃ groups"}, {"frequency_cm-1": 1269, "symmetry": "Bu (⊥ b)", "relative_intensity": 4, "raman_active": false, "kinetic_energy": "H 83%", "motion": "bends H₂PO₃ groups"}, {"frequency_cm-1": 1309, "symmetry": "Ag", "relative_intensity": null, "raman_active": true, "kinetic_energy": "H 93%", "motion": "bends H₂PO₃ groups"}, {"frequency_cm-1": 1313, "symmetry": "Bg", "relative_intensity": null, "raman_active": true, "kinetic_energy": "H 92%", "motion": "bends H₂PO₃ groups"}, {"frequency_cm-1": 2097, "symmetry": "Ag", "relative_intensity": null, "raman_active": true, "kinetic_energy": "H 91%", "motion": "stretches H–F"}, {"frequency_cm-1": 2115, "symmetry": "Bu (⊥ b)", "relative_intensity": 83, "raman_active": false, "kinetic_energy": "H 92%", "motion": "stretches H–F"}, {"frequency_cm-1": 2115, "symmetry": "Au (∥ b)", "relative_intensity": 55, "raman_active": false, "kinetic_energy": "H 91%", "motion": "stretches H–F"}, {"frequency_cm-1": 2194, "symmetry": "Bg", "relative_intensity": null, "raman_active": true, "kinetic_energy": "H 93%", "motion": "stretches H–F"}, {"frequency_cm-1": 2508, "symmetry": "Au (∥ b)", "relative_intensity": 0, "raman_active": false, "kinetic_energy": "H 97%", "motion": "stretches P–H"}, {"frequency_cm-1": 2509, "symmetry": "Bu (⊥ b)", "relative_intensity": 5, "raman_active": false, "kinetic_energy": "H 97%", "motion": "stretches P–H"}, {"frequency_cm-1": 2511, "symmetry": "Bg", "relative_intensity": null, "raman_active": true, "kinetic_energy": "H 97%", "motion": "stretches P–H"}, {"frequency_cm-1": 2511, "symmetry": "Ag", "relative_intensity": null, "raman_active": true, "kinetic_energy": "H 97%", "motion": "stretches P–H"}, {"frequency_cm-1": 2731, "symmetry": "Ag", "relative_intensity": null, "raman_active": true, "kinetic_energy": "H 92%", "motion": "stretches O–H"}, {"frequency_cm-1": 2734, "symmetry": "Bg", "relative_intensity": null, "raman_active": true, "kinetic_energy": "H 92%", "motion": "stretches O–H"}, {"frequency_cm-1": 2810, "symmetry": "Au (∥ b)", "relative_intensity": 7, "raman_active": false, "kinetic_energy": "H 93%", "motion": "stretches O–H"}, {"frequency_cm-1": 2816, "symmetry": "Bu (⊥ b)", "relative_intensity": 100, "raman_active": false, "kinetic_energy": "H 93%", "motion": "stretches O–H"}]}, "structure": {"cell": {"a": 6.489, "b": 10.817, "c": 7.768, "beta": 125.33}, "sites": [["K", "4e", 0.059, 0.1833, 0.4492], ["H", "4e", 0.2781, 0.0343, 0.8741], ["H", "4e", 0.2844, 0.5586, 0.7334], ["H", "4e", 0.418, 0.7197, 0.0548], ["P", "4e", 0.3968, 0.0425, 0.2062], ["O", "4e", 0.2241, 0.0713, 0.9623], ["O", "4e", 0.337, 0.5095, 0.2177], ["O", "4e", 0.3709, 0.1526, 0.3142], ["F", "4e", 0.255, 0.7303, 0.4569]], "relaxed_in": "r²SCAN", "starting_structure": "a measured one from the Crystallography Open Database"}, "ground_state": {"method": "r²SCAN", "program": "dft", "energy_above_hull_meV_per_atom": 14, "magnetic_order": "none"}, "notes_on_the_results": {"notes": ["The second strongest line, at 2115 cm⁻¹, is 83% as strong as the strongest, so a small error could make them change places.", "The Born charges, as means over directions and each element's atoms, are 1.20 for K, 0.51 for H, 2.59 for P, −1.45 for O and −0.99 for F. A line's dipole needn't follow from the mean Born charges, since their principal values run from −0.27 to 2.09 for H, from 1.94 to 3.15 for P, from −2.27 to −0.78 for O and from −1.65 to −0.66 for F.", "A proton lies in a short hydrogen bond, which harmonic vibrations describe poorly."]}, "run_times": {"this_property": ["r²SCAN DFPT Γ-point phonons, permittivity and Born charges with their ground state (36 atoms, 24 k-points, further k-points of its own for the field's response): 70 s on 16 vCPUs (AMD EPYC)."]}}